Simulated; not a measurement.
{"formula": "FeRh5", "space_group": "Cmmm", "property": "altermagnetism and spin splitting", "method": {"name": "r²SCAN", "program": "dft", "known_error": "Its classing of a given order agreed with a second analysis for all 137 antiferromagnets in our tests, so it is as sure as the calculated order and structure."}, "notes": ["In the calculated order, spins are opposed in half of the Fe–Fe pairs at 3.78 Å and in all at 5.35 Å. The real crystal's pattern can be another.", "The remaining notes are on the crystal's structure and ground state.", "r²SCAN puts the magnetic metals Cr, Fe and Co too low in energy beside many of their compounds, so one that has been made can seem unstable, most of all where that element is among its competing phases.", "r²SCAN can give a metal moments that are too large, or that the real one lacks, and can choose the wrong order."], "values": {"is_altermagnet": false, "largest_spin_moment_within_a_sphere_μB": 3.32}, "structure": {"cell": {"a": 3.778, "b": 11.361, "c": 3.784}, "sites": [["Fe", "2a", 0, 0, 0], ["Rh", "2c", 0.5, 0, 0.5], ["Rh", "4i", 0, 0.335, 0], ["Rh", "4j", 0, 0.1652, 0.5]], "relaxed_in": "r²SCAN", "starting_structure": "a calculated one from the Open Quantum Materials Database"}, "ground_state": {"method": "r²SCAN", "program": "dft", "energy_above_hull_meV_per_atom": 24, "magnetic_order": "antiferromagnetic"}, "notes_on_the_results": {"notes": ["It isn't an altermagnet, since a translation takes one spin's atoms to the other's, which makes the two spins' bands the same at every k-point. None of the orders that were searched is one."]}}